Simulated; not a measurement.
{"material": "amorphous SiO₂/largely crystalline HfO₂ with an oxide layer of 75% Y and 25% P", "family": "dipole layers between amorphous silica and largely crystalline hafnia", "design": {"dopant": "P", "codopant": "Y", "share": 75}, "added_cations_1e14_per_cm2": {"P": 1.81, "Y": 5.44}, "method": "Learned potentials made this structure. NEP89 quenched the two films, and PET-MAD relaxed them, and then, with every mass set to 25 u, melted the middle of the stack at 5000 K, held it at 3200 K for 4.5 ps, cooled it to 1400 K in 9 ps and then to 100 K, and relaxed it. r²SCAN at 500 eV (PAW, Γ point, dipole correction) then relaxed it for up to 12 steps, towards 0.12 eV/Å. Atoms tagged 0 stayed where the potentials put them, and those tagged 2 moved as one body. The undoped stacks' and crystalline oxides' values were calculated beforehand in the DFT code, with the same PAW files. A threshold shift is the vacuum step of a blank, which is the same stack with a layer of HfO₂, less this stack's. In trials with P alone, no chain of bonds joined the silica to the hafnia in 3 of 16 cells. The shift of such a cell is that of two separate faces with the oxide between them, and not of a bonded gate stack.", "check_against_measurements": "This method missed its check: for six elements, differences between mean shifts were 0.32 V off, where 0.25 was allowed and predicting no change gives 0.44. That supports a large change's direction, and not its size. The other quantities are unchecked. No measured shift was compared for P. Measured with Y alone, in other stacks: −0.14 V for 0.1 nm of its oxide, and −0.22 V for 0.7 nm (Zheng et al., IEEE Transactions on Electron Devices, 2022).", "limits": "There is no silicon channel, gate metal or fixed charge, and the layer was put at the interface by hand. The potentials have no explicit long-range electrostatics. PET-MAD's energies favour large dipoles more than r²SCAN's do, so it probably exaggerates differences between layers. The slab's free faces can set its gap. The melt's height is fixed by an assumed volume for each oxide, which the added thickness mostly repeats.", "note": "This is one small glass. Its step scatters from glass to glass by 0.6 to 1.2 V, depending on the layer, so only the mean of many is a prediction. A state's shares are as the DFT code divides it among the atoms, and another division would give other shares.", "zero_of_the_shifts": "The blank only adds HfO₂ to HfO₂, which should shift nothing, yet its vacuum step lies 0.26 ± 0.05 V from that of the stack with no layer, for an unknown cause. So the zero of these shifts is unsure by about that much, and those from the blank were mostly more negative than the measured ones.", "threshold_shift_of_all_cells_V": {"mean": -0.339, "standard_error": 0.076, "cells": 128, "mean_from_the_stack_with_no_layer": -0.074}, "r2SCAN": {"vacuum_step_hafnia_less_silica_eV": -1.853, "slab_gap_eV": 4.198, "highest_filled_state_shares": {"O": 0.94, "Si": 0.0, "Hf": 0.06, "Y": 0.0, "P": 0.0}, "lowest_empty_state_shares": {"O": 0.39, "Si": 0.0, "Hf": 0.6, "Y": 0.0, "P": 0.0}, "threshold_shift_V": 0.487, "largest_force_left_eV_per_angstrom": 0.085, "dopants": {"P": {"effective_coordination_number": 3.92, "oxygen_bond_angstrom": 1.54, "share_of_its_oxygens_on_Si": 0.12, "share_of_its_oxygens_on_Hf": 0.25}, "Y": {"effective_coordination_number": 5.3, "oxygen_bond_angstrom": 2.26, "share_of_its_oxygens_on_Si": 0.5, "share_of_its_oxygens_on_Hf": 0.5}}, "Si_O_Si_bridges": 39, "oxygens_on_one_Si": 18, "O_O_bonds": 0}, "structure_from_the_learned_potentials": {"cell_angstrom": [10.5, 10.5, 30.0], "elements": "O O O O O Si Si O Si Si Si Si O O O O O O Si O O O Si O Si Si O Si Si O O O O O O Si O O O O Si O O O O Si Si Si O O O Si Si Si O O O O O O O Si O O O Si O O Si Si O O Hf O O O Hf Hf O O O O Hf O O Hf O O Hf O Hf O O O Hf O O O O O Hf Hf O O O O O O O Hf O O O O O O O Hf Hf Hf Hf O O O O O Hf O O Hf Hf O O Hf Hf O O Hf Hf O Hf Hf O O O Y O O O O Y Y Y P O O O Y P O O Y O O O O", "tags": "0001110111010010110000111011001110100011000101001010110000100111100011111221121121211121112222111222211222222112111211222111222222121121121112211111111111111111111111", "positions_angstrom": [[0.65, 7.372, 8.856], [7.923, 1.244, 9.085], [8.606, 9.774, 6.072], [10.321, 9.616, 16.501], [2.877, 0.341, 11.149], [7.6, 7.104, 10.209], [7.054, 9.508, 6.514], [6.544, 8.21, 10.693], [8.175, 2.822, 9.443], [5.23, 8.053, 11.652], [3.577, 5.791, 7.447], [4.522, 8.548, 17.244], [9.646, 9.429, 8.38], [1.666, 3.479, 5.52], [9.066, 7.742, 10.389], [0.365, 2.667, 7.618], [1.169, 3.285, 11.831], [4.815, 9.544, 12.108], [6.63, 6.561, 7.25], [2.725, 1.775, 7.141], [2.504, 6.864, 6.848], [7.392, 6.573, 8.694], [8.166, 2.031, 17.648], [0.273, 0.976, 11.432], [6.387, 4.524, 11.296], [6.426, 0.661, 8.822], [5.452, 0.599, 10.128], [10.252, 2.482, 11.641], [10.016, 9.482, 6.811], [9.395, 3.806, 5.747], [9.543, 3.003, 10.267], [7.384, 5.777, 11.115], [4.621, 1.718, 12.485], [0.58, 0.2, 6.628], [4.798, 4.792, 10.887], [1.262, 1.297, 7.631], [8.175, 3.65, 8.06], [7.003, 2.709, 5.821], [6.923, 3.323, 10.364], [4.131, 7.306, 10.646], [0.353, 3.848, 6.471], [1.536, 0.612, 9.06], [5.041, 6.431, 7.538], [7.246, 5.138, 16.137], [3.737, 4.37, 6.701], [2.105, 3.244, 17.566], [5.783, 1.675, 6.13], [3.136, 2.977, 6.136], [9.265, 2.643, 12.885], [4.432, 2.27, 5.403], [3.144, 7.856, 16.743], [7.929, 3.869, 6.474], [3.57, 5.806, 10.375], [1.392, 0.171, 10.599], [6.676, 9.743, 8.087], [6.801, 7.912, 6.345], [5.627, 1.62, 7.764], [6.175, 0.134, 5.688], [5.958, 7.916, 16.794], [0.434, 5.36, 7.088], [0.163, 8.031, 6.395], [10.246, 8.476, 9.578], [0.763, 9.179, 10.612], [6.413, 4.14, 12.896], [5.537, 7.247, 13.0], [0.928, 6.899, 7.301], [2.892, 5.455, 8.878], [7.207, 5.324, 6.363], [4.472, 0.492, 11.452], [1.54, 4.722, 12.422], [2.322, 5.598, 11.352], [0.482, 3.188, 17.313], [0.031, 2.375, 19.333], [1.514, 0.092, 22.584], [10.258, 8.198, 24.594], [6.765, 6.614, 20.856], [4.778, 10.008, 20.523], [3.261, 1.509, 23.068], [8.531, 8.665, 18.079], [4.83, 8.537, 18.872], [6.763, 0.139, 24.539], [2.776, 1.855, 17.0], [10.259, 6.757, 23.071], [9.024, 0.996, 18.636], [5.09, 3.19, 18.254], [8.308, 4.862, 20.518], [5.01, 7.872, 22.78], [1.315, 8.672, 18.867], [6.794, 7.629, 18.851], [4.795, 0.796, 19.014], [5.011, 9.345, 24.169], [8.522, 5.344, 22.585], [3.261, 0.14, 24.54], [8.508, 7.87, 22.783], [5.038, 2.517, 20.22], [3.584, 1.331, 21.039], [4.688, 5.707, 15.269], [6.757, 8.198, 24.597], [5.01, 2.623, 22.777], [6.762, 5.388, 24.54], [5.011, 4.095, 24.168], [1.604, 5.065, 20.435], [8.505, 3.365, 18.693], [10.264, 5.389, 24.544], [3.261, 5.39, 24.542], [3.262, 8.2, 24.595], [8.522, 0.092, 22.585], [1.513, 5.342, 22.585], [10.263, 0.138, 24.542], [4.888, 1.481, 17.09], [9.875, 9.12, 20.491], [8.511, 2.621, 22.782], [3.144, 6.461, 20.888], [0.67, 7.004, 14.514], [10.388, 6.487, 20.954], [1.51, 7.87, 22.784], [3.067, 9.226, 20.839], [10.269, 7.455, 19.172], [3.259, 6.76, 23.07], [6.758, 6.759, 23.071], [1.511, 9.345, 24.17], [2.947, 4.496, 16.957], [3.75, 4.033, 20.572], [1.315, 0.756, 18.994], [5.016, 0.096, 22.584], [10.263, 2.948, 24.592], [8.511, 9.344, 24.17], [6.759, 2.949, 24.593], [1.514, 2.62, 22.78], [1.513, 4.094, 24.169], [8.387, 0.021, 20.445], [3.263, 2.948, 24.594], [6.869, 9.211, 20.18], [4.93, 5.596, 20.484], [6.76, 1.511, 23.069], [10.199, 1.182, 20.972], [6.494, 4.03, 20.595], [8.514, 4.094, 24.169], [1.278, 9.992, 20.524], [6.713, 1.287, 20.925], [5.382, 4.69, 16.839], [10.262, 1.507, 23.068], [5.012, 5.345, 22.583], [8.444, 6.158, 18.946], [8.629, 2.69, 16.255], [1.839, 10.043, 17.26], [2.47, 4.606, 13.751], [0.097, 5.469, 12.663], [5.269, 2.937, 15.603], [10.21, 3.937, 20.589], [9.433, 4.874, 17.177], [8.149, 3.611, 14.343], [6.676, 7.013, 14.781], [10.105, 6.041, 14.033], [9.969, 7.16, 16.94], [1.91, 3.323, 19.221], [6.837, 1.219, 17.358], [2.546, 6.117, 15.536], [9.256, 8.53, 16.645], [4.206, 10.071, 16.704], [5.539, 5.923, 18.543], [4.445, 3.476, 13.633], [0.85, 5.784, 18.711], [10.058, 4.816, 15.018], [8.643, 6.392, 13.822], [8.262, 8.498, 15.531]]}, "structure_after_r2SCAN": {"cell_angstrom": [10.5, 10.5, 30.0], "elements": "O O O O O Si Si O Si Si Si Si O O O O O O Si O O O Si O Si Si O Si Si O O O O O O Si O O O O Si O O O O Si Si Si O O O Si Si Si O O O O O O O Si O O O Si O O Si Si O O Hf O O O Hf Hf O O O O Hf O O Hf O O Hf O Hf O O O Hf O O O O O Hf Hf O O O O O O O Hf O O O O O O O Hf Hf Hf Hf O O O O O Hf O O Hf Hf O O Hf Hf O O Hf Hf O Hf Hf O O O Y O O O O Y Y Y P O O O Y P O O Y O O O O", "tags": "0001110111010010110000111011001110100011000101001010110000100111100011111221121121211121112222111222211222222112111211222111222222121121121112211111111111111111111111", "positions_angstrom": [[0.65, 7.372, 8.856], [7.923, 1.244, 9.085], [8.606, 9.774, 6.072], [10.069, 9.393, 16.376], [2.865, 0.277, 11.145], [7.586, 7.092, 10.208], [7.054, 9.508, 6.514], [6.52, 8.187, 10.69], [8.145, 2.824, 9.432], [5.177, 8.032, 11.602], [3.577, 5.791, 7.447], [4.294, 8.335, 17.092], [9.646, 9.429, 8.38], [1.666, 3.479, 5.52], [9.049, 7.732, 10.393], [0.365, 2.667, 7.618], [1.161, 3.269, 11.679], [4.81, 9.52, 12.102], [6.63, 6.561, 7.25], [2.725, 1.775, 7.141], [2.504, 6.864, 6.848], [7.392, 6.573, 8.694], [7.916, 1.8, 17.486], [0.261, 0.946, 11.402], [6.332, 4.524, 11.266], [6.426, 0.661, 8.822], [5.443, 0.569, 10.112], [10.245, 2.455, 11.566], [10.016, 9.482, 6.811], [9.395, 3.806, 5.747], [9.523, 3.006, 10.224], [7.351, 5.761, 11.103], [4.6, 1.7, 12.42], [0.58, 0.2, 6.628], [4.75, 4.812, 10.864], [1.262, 1.297, 7.631], [8.175, 3.65, 8.06], [7.003, 2.709, 5.821], [6.882, 3.318, 10.344], [4.08, 7.34, 10.566], [0.353, 3.848, 6.471], [1.536, 0.612, 9.06], [5.041, 6.431, 7.538], [7.049, 4.911, 16.038], [3.737, 4.37, 6.701], [1.85, 2.988, 17.43], [5.783, 1.675, 6.13], [3.136, 2.977, 6.136], [9.264, 2.599, 12.812], [4.432, 2.27, 5.403], [2.898, 7.66, 16.628], [7.929, 3.869, 6.474], [3.53, 5.832, 10.359], [1.383, 0.138, 10.582], [6.676, 9.743, 8.087], [6.801, 7.912, 6.345], [5.627, 1.62, 7.764], [6.175, 0.134, 5.688], [5.722, 7.679, 16.656], [0.434, 5.36, 7.088], [0.163, 8.031, 6.395], [10.23, 8.463, 9.575], [0.75, 9.155, 10.609], [6.315, 4.122, 12.861], [5.395, 7.137, 12.904], [0.928, 6.899, 7.301], [2.892, 5.455, 8.878], [7.207, 5.324, 6.363], [4.458, 0.453, 11.421], [1.452, 4.702, 12.313], [2.275, 5.648, 11.337], [0.23, 2.928, 17.179], [-0.229, 2.12, 19.187], [1.238, -0.192, 22.424], [9.983, 7.913, 24.434], [6.492, 6.348, 20.71], [4.523, 9.758, 20.353], [2.986, 1.224, 22.908], [8.259, 8.441, 17.928], [4.585, 8.313, 18.719], [6.487, -0.146, 24.379], [2.528, 1.608, 16.864], [9.984, 6.473, 22.911], [8.762, 0.758, 18.477], [4.843, 2.954, 18.113], [8.034, 4.597, 20.354], [4.734, 7.587, 22.62], [1.059, 8.426, 18.713], [6.548, 7.39, 18.703], [4.544, 0.56, 18.85], [4.735, 9.061, 24.009], [8.246, 5.059, 22.425], [2.985, -0.145, 24.38], [8.232, 7.585, 22.623], [4.77, 2.267, 20.063], [3.318, 1.066, 20.877], [4.468, 5.492, 15.168], [6.481, 7.913, 24.437], [4.735, 2.339, 22.617], [6.486, 5.104, 24.38], [4.735, 3.81, 24.008], [1.338, 4.807, 20.272], [8.23, 3.122, 18.55], [9.988, 5.104, 24.384], [2.985, 5.106, 24.382], [2.986, 7.915, 24.435], [8.246, -0.193, 22.425], [1.237, 5.058, 22.425], [9.987, -0.147, 24.382], [4.643, 1.262, 16.929], [9.61, 8.86, 20.338], [8.236, 2.336, 22.622], [2.869, 6.201, 20.737], [0.476, 6.883, 14.434], [10.133, 6.228, 20.795], [1.234, 7.586, 22.624], [2.813, 8.974, 20.672], [10.015, 7.214, 19.025], [2.984, 6.475, 22.909], [6.483, 6.474, 22.911], [1.236, 9.06, 24.01], [2.692, 4.25, 16.852], [3.484, 3.788, 20.4], [1.052, 0.503, 18.836], [4.74, -0.188, 22.424], [9.987, 2.663, 24.432], [8.236, 9.059, 24.01], [6.484, 2.665, 24.433], [1.238, 2.336, 22.62], [1.238, 3.809, 24.009], [8.125, -0.243, 20.283], [2.988, 2.664, 24.434], [6.614, 8.945, 20.049], [4.656, 5.352, 20.324], [6.484, 1.226, 22.909], [9.931, 0.916, 20.816], [6.222, 3.775, 20.445], [8.239, 3.81, 24.009], [1.024, 9.739, 20.355], [6.442, 1.011, 20.771], [5.181, 4.458, 16.71], [9.987, 1.223, 22.908], [4.736, 5.06, 22.423], [8.188, 5.922, 18.808], [8.404, 2.482, 16.114], [1.596, 9.814, 17.087], [2.318, 4.53, 13.668], [-0.025, 5.371, 12.562], [5.02, 2.742, 15.477], [9.942, 3.679, 20.442], [9.215, 4.64, 17.06], [8.039, 3.464, 14.213], [6.49, 6.779, 14.669], [9.967, 5.864, 13.959], [9.706, 6.94, 16.81], [1.648, 3.059, 19.088], [6.594, 0.987, 17.175], [2.285, 5.909, 15.494], [9.007, 8.313, 16.503], [3.999, 9.848, 16.536], [5.285, 5.689, 18.397], [4.307, 3.451, 13.541], [0.584, 5.529, 18.541], [10.001, 4.635, 14.941], [8.479, 6.103, 13.775], [8.029, 8.276, 15.379]]}, "run_times": ["melt and quench of 2 cells with the learned potential PET-MAD, 64 runs (166 atoms): 2,109 to 5,119 s each on 4 vCPUs (AMD EPYC, Intel Xeon).", "r²SCAN relaxation, 128 runs (166 atoms): 110 to 1,414 s each on 16 vCPUs (AMD EPYC, Intel Xeon).", "HSE06 single point, 4 runs (166 atoms): 738 to 1,141 s each on 16 vCPUs (Intel Xeon)."]}